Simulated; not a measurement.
{"material": "LuPdSn", "space_group": "P-62m (189)", "method": "Plane-wave PAW DFT in our DFT code, on a perfect, fully ordered crystal, which may really be disordered, or stable only at another pressure or temperature. The main method, r²SCAN, relaxed it at 0 K within its space group, and searched its primitive cell for a lower electronic or magnetic state. Its Fermi surface is in r²SCAN, PBEsol, LAK (the meta-GGA of Lebeda, Aschebrock and Kümmel), HSE06 and r²SCAN with spin–orbit coupling, all from that structure and any moments, with no further search. Spin–orbit coupling is left out unless it's named. The interpolated bands were cut into sheets at a row of energies, for a thermal mean at 295 K, and Chambers's formula was summed over the electrons' semiclassical orbits on them, without magnetic breakdown. Except in any section on phonons, the scattering isn't calculated. Every state is assumed to have either the same mean free path λ or the same relaxation time, whose size then cancels from the weak-field Hall coefficient.", "definitions": "The Hall tensor R is that of E = (R B) × J, and is negative for electrons. Its mean is a third of its trace. The Hall density is 1/|eR|, from that mean, and counts the carriers only for a single round pocket. ρλ is the resistivity times an equal path, and its mean is that of the mean conductivity. The Hall mobility is the size of the mean R over the mean resistivity, so in an anisotropic metal it mixes directions. It's left out where the anisotropy is extreme, or puts it above the mobility for every choice of axes. The ballistic conductance is per area of the named plane. x lies along a, y in the plane of a and b, and z at right angles to both.", "tests": "Our tests, as shares of a Hall tensor's largest component (or of 0.5e-10 m³/C, if that is more), for assumed scattering: in the main method, finer meshes and sheets moved about 4,000 metals' tensors at 0 K by a median 0.3%, about one in 100 by over 10%, and the worst by 56%. Our own sum over the triangles stands in for the orbits where the usual sheets failed, where ρλ differs over tenfold between directions, or where the tensors at 0 and 295 K lie very far apart. In PBEsol, VASP with BoltzTraP2 repeated 131 cells of up to 8 atoms within a median 2.5% for equal paths and 5% for equal times, though a tenth were over about 20% off, and the worst 73%. The finer settings moved the mean transverse magnetoresistance at 100 T nm by a median 0.3% of itself and up to 20%, where it's over 0.001%. HSE06's k-mesh is twice as coarse as the others', and neither it nor the phonons' meshes were tested.", "lab_check": "Our Hall coefficients missed their lab check, which was fixed beforehand for equal paths. In 15 nonmagnetic compounds at room temperature, two of them silicides and none an aluminide, the main method's differed from the measured ones by a median 59%, with one sign wrong, and 5 of 14 elements' signs were wrong too. For equal times the compounds' differed by 57%, with no sign wrong. With the phonons' own scattering they differed by 39%, with no sign wrong, in the 14 that gave a value. Most of the measurements are of films or were read off figures, and three doubtful ones were left out. Other studies of three of our worst misses, which we looked for only afterwards, differ from those used by up to tenfold and lie nearer to ours, so these figures may overstate our errors up to twofold.", "series": ["Crystals in P-62m with 3 Lu, 3 Sn and 1+2 X in the primitive cell: Hall coefficients", "Crystals in P-62m with 3 Lu, 1+2 Pd and 3 X in the primitive cell: Hall coefficients"], "doubts": ["Some of these results are doubtful; see the notes after them."], "with_the_phonons'_scattering": "Its phonons weren't calculated, so its stability is unchecked too.", "Hall_coefficient_at_295_K_for_assumed_scattering_1e-10_m3_C": {"r²SCAN": {"equal_mean_free_paths": {"field along a": 1.17, "field along c": 24.0, "mean": 8.76}, "equal_relaxation_times": {"field along a": 1.84, "field along c": 31.7, "mean": 11.8}}, "PBEsol": {"equal_mean_free_paths": {"field along a": 0.988, "field along c": 22.3, "mean": 8.08}, "equal_relaxation_times": {"field along a": 1.6, "field along c": 29.6, "mean": 10.9}}, "LAK": {"equal_mean_free_paths": {"field along a": 1.33, "field along c": 25.0, "mean": 9.21}, "equal_relaxation_times": {"field along a": 1.81, "field along c": 31.7, "mean": 11.8}}, "HSE06": {"equal_mean_free_paths": {"field along a": 1.12, "field along c": 26.3, "mean": 9.53}, "equal_relaxation_times": {"field along a": 1.4, "field along c": 33.6, "mean": 12.1}}, "r²SCAN with spin–orbit coupling": {"equal_mean_free_paths": {"field along a": 0.99, "field along c": 24.0, "mean": 8.67}, "equal_relaxation_times": {"field along a": 0.997, "field along c": 31.4, "mean": 11.1}}}, "its_mean_for_equal_paths": {"sign": "All 5 methods with a value have it positive, though they share that assumption.", "range_across_methods_1e-10_m3_C": 1.45, "as_percent_of_their_mean_size": 16.0}, "from_that_mean": {"r²SCAN": {"sign": "as of holes", "Hall_density_1e22_per_cm3": 0.712, "Hall_density_per_atom": 0.148, "Hall_mobility_for_each_nm_of_path_cm2_V_s": 4.01}, "PBEsol": {"sign": "as of holes", "Hall_density_1e22_per_cm3": 0.772, "Hall_density_per_atom": 0.161, "Hall_mobility_for_each_nm_of_path_cm2_V_s": 3.72}, "LAK": {"sign": "as of holes", "Hall_density_1e22_per_cm3": 0.678, "Hall_density_per_atom": 0.141, "Hall_mobility_for_each_nm_of_path_cm2_V_s": 4.22}, "HSE06": {"sign": "as of holes", "Hall_density_1e22_per_cm3": 0.655, "Hall_density_per_atom": 0.136, "Hall_mobility_for_each_nm_of_path_cm2_V_s": 4.28}, "r²SCAN with spin–orbit coupling": {"sign": "as of holes", "Hall_density_1e22_per_cm3": 0.72, "Hall_density_per_atom": 0.15, "Hall_mobility_for_each_nm_of_path_cm2_V_s": 3.88}}, "by_band_in_r²SCAN_for_equal_paths": {"about": "The bands near the Fermi level, upwards in energy, but for those with next to no part. Two that a screw axis sticks together on a face of the zone count as one.", "bands": [{"percent_of_the_conductivity": 3.7, "part_of_the_mean_Hall_coefficient_1e-10_m3_C": 1.99}, {"percent_of_the_conductivity": 13.9, "part_of_the_mean_Hall_coefficient_1e-10_m3_C": 4.59}, {"percent_of_the_conductivity": 28.9, "part_of_the_mean_Hall_coefficient_1e-10_m3_C": 1.7}, {"percent_of_the_conductivity": 27.0, "part_of_the_mean_Hall_coefficient_1e-10_m3_C": 1.19}, {"percent_of_the_conductivity": 26.6, "part_of_the_mean_Hall_coefficient_1e-10_m3_C": -0.71}]}, "magnetoresistance": {"about": "The rise of the resistivity in a field, in % and to no finer than 0.001, for equal paths. It depends only on the field times the path. A mean is over fields and currents along x, y and z. These values have no lab check.", "transverse_mean": {"r²SCAN": {"100 T nm": 1.3, "1000 T nm": 34.0}, "PBEsol": {"100 T nm": 1.2, "1000 T nm": 34.0}, "LAK": {"100 T nm": 1.3, "1000 T nm": 34.0}, "HSE06": {"100 T nm": 1.3, "1000 T nm": 35.0}, "r²SCAN with spin–orbit coupling": {"100 T nm": 0.95, "1000 T nm": 32.0}}, "longitudinal_mean": {"r²SCAN": {"100 T nm": 0.61, "1000 T nm": 14.0}, "PBEsol": {"100 T nm": 0.57, "1000 T nm": 14.0}, "LAK": {"100 T nm": 0.62, "1000 T nm": 14.0}, "HSE06": {"100 T nm": 0.65, "1000 T nm": 15.0}, "r²SCAN with spin–orbit coupling": {"100 T nm": 0.41, "1000 T nm": 13.0}}, "in_r²SCAN_at_100_T_nm": {"field along x": {"current along x": 0.92, "current along y": 2.3, "current along z": 0.74}, "field along y": {"current along x": 2.4, "current along y": 0.88, "current along z": 0.73}, "field along z": {"current along x": 0.71, "current along y": 0.71, "current along z": 0.016}}}, "Fermi_surface": {"r²SCAN": {"rho_lambda_1e-16_ohm_m2": {"along a": 43.3, "along c": 11.0, "mean": 21.8}, "mean_speed_1e5_m_s": 5.61, "ballistic_conductance_1e15_S_m2": {"(0001)": 0.514, "(10-10)": 0.206, "(11-20)": 0.2, "(10-11)": 0.471}}, "PBEsol": {"rho_lambda_1e-16_ohm_m2": {"along a": 41.4, "along c": 11.1, "mean": 21.7}, "mean_speed_1e5_m_s": 5.3, "ballistic_conductance_1e15_S_m2": {"(0001)": 0.51, "(10-10)": 0.213, "(11-20)": 0.206, "(10-11)": 0.469}}, "LAK": {"rho_lambda_1e-16_ohm_m2": {"along a": 44.3, "along c": 10.8, "mean": 21.8}, "mean_speed_1e5_m_s": 5.8, "ballistic_conductance_1e15_S_m2": {"(0001)": 0.517, "(10-10)": 0.204, "(11-20)": 0.197, "(10-11)": 0.474}}, "HSE06": {"rho_lambda_1e-16_ohm_m2": {"along a": 45.7, "along c": 11.0, "mean": 22.2}, "mean_speed_1e5_m_s": 6.45, "ballistic_conductance_1e15_S_m2": {"(0001)": 0.51, "(10-10)": 0.197, "(11-20)": 0.191, "(10-11)": 0.467}}, "r²SCAN with spin–orbit coupling": {"rho_lambda_1e-16_ohm_m2": {"along a": 44.8, "along c": 11.2, "mean": 22.3}, "mean_speed_1e5_m_s": 5.4, "ballistic_conductance_1e15_S_m2": {"(0001)": 0.511, "(10-10)": 0.204, "(11-20)": 0.198, "(10-11)": 0.461}}}, "at_0_K": {"Hall_coefficient_1e-10_m3_C": {"r²SCAN": {"equal_mean_free_paths": {"field along a": 1.17, "field along c": 23.9, "mean": 8.76}, "equal_relaxation_times": {"field along a": 1.78, "field along c": 31.9, "mean": 11.8}}}, "largest_change_of_a_component_with_finer_meshes_and_sheets_in_r²SCAN": {"equal_mean_free_paths": {"1e-10_m3_C": 0.061, "percent_of_the_largest_component": 0.3}, "equal_relaxation_times": {"1e-10_m3_C": 0.077, "percent_of_the_largest_component": 0.2}}}, "copper_calculated_likewise": {"Hall_coefficient_at_295_K_1e-10_m3_C": {"with_the_phonons'_scattering": {"r²SCAN": -0.399, "PBEsol": -0.389, "RPBE": -0.477}, "equal_mean_free_paths": {"r²SCAN": -0.357, "PBEsol": -0.358, "LAK": -0.35, "HSE06": -0.375}, "equal_relaxation_times": {"r²SCAN": -0.452, "PBEsol": -0.453, "LAK": -0.444, "HSE06": -0.472}}, "transverse_magnetoresistance_at_100_T_nm_percent": {"r²SCAN": 0.027, "PBEsol": 0.027, "LAK": 0.027, "HSE06": 0.028}}, "structure_in_r²SCAN": {"conventional_cell": {"lengths_A": [7.5111, 7.5111, 3.8301], "angles_deg": [90.0, 90.0, 120.0]}, "primitive_vectors_A": [[7.5111, 0.0, 0.0], [-3.7556, 6.5048, 0.0], [0.0, 0.0, 3.8301]], "fractional_sites": [["Lu", 0.4017, 0.0, 0.0], ["Lu", 0.0, 0.4017, 0.0], ["Lu", 0.5983, 0.5983, 0.0], ["Pd", 0.0, 0.0, 0.0], ["Pd", 0.3333, 0.6667, 0.5], ["Pd", 0.6667, 0.3333, 0.5], ["Sn", 0.7359, 0.0, 0.5], ["Sn", 0.0, 0.7359, 0.5], ["Sn", 0.2641, 0.2641, 0.5]]}, "notes_on_the_results": {"doubts": ["In HSE06 the program warned of a possible lower state, with a gap or unpaired spins, though true metals can get that warning too. None was searched for.", "In r²SCAN its ρλ differs 4-fold between directions, so a polycrystal's Hall coefficient can lie far from this mean."]}, "run_times": ["r²SCAN relaxation of the crystal, with a search for lower electronic states, in our DFT code (9 atoms): 170 s on 32 vCPUs (Intel Xeon).", "r²SCAN Fermi sheets at 295 K, with their orbits in a magnetic field, in our DFT code (9 atoms): 451 s on 16 vCPUs (Intel Xeon).", "r²SCAN Fermi sheets at 0 K, with their orbits in a magnetic field, in our DFT code, 2 runs (9 atoms): 60 to 68 s each on 16 vCPUs (AMD EPYC, Intel Xeon).", "PBEsol Fermi sheets at 295 K, with their orbits in a magnetic field, in our DFT code (9 atoms): 192 s on 16 vCPUs (Intel Xeon).", "LAK Fermi sheets at 295 K, with their orbits in a magnetic field, in our DFT code (9 atoms): 248 s on 16 vCPUs (Intel Xeon).", "HSE06 Fermi sheets at 295 K, with their orbits in a magnetic field, in our DFT code (9 atoms): 303 s on 16 vCPUs (Intel Xeon).", "r²SCAN with spin–orbit coupling Fermi sheets at 295 K, with their orbits in a magnetic field, in our DFT code (9 atoms): 338 s on 16 vCPUs (Intel Xeon)."]}